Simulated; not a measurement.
{"material": "amorphous SiO₂/largely crystalline HfO₂ with an oxide layer of 75% V and 25% La", "family": "dipole layers between amorphous silica and largely crystalline hafnia", "design": {"dopant": "La", "codopant": "V", "share": 75}, "added_cations_1e14_per_cm2": {"La": 1.81, "V": 5.44}, "method": "Learned potentials made this structure. NEP89 quenched the two films, and PET-MAD relaxed them, and then, with every mass set to 25 u, melted the middle of the stack at 5000 K, held it at 3200 K for 4.5 ps, cooled it to 1400 K in 9 ps and then to 100 K, and relaxed it. r²SCAN at 500 eV (PAW, Γ point, dipole correction) then relaxed it for up to 12 steps, towards 0.12 eV/Å. Atoms tagged 0 stayed where the potentials put them, and those tagged 2 moved as one body. The undoped stacks' and crystalline oxides' values were calculated beforehand in the DFT code, with the same PAW files. A threshold shift is the vacuum step of a blank, which is the same stack with a layer of HfO₂, less this stack's.", "check_against_measurements": "This method missed its check: for six elements, differences between mean shifts were 0.32 V off, where 0.25 was allowed and predicting no change gives 0.44. That supports a large change's direction, and not its size. The other quantities are unchecked. No measured shift was compared for V.", "limits": "There is no silicon channel, gate metal or fixed charge, and the layer was put at the interface by hand. The potentials have no explicit long-range electrostatics. PET-MAD's energies favour large dipoles more than r²SCAN's do, so it probably exaggerates differences between layers. The slab's free faces can set its gap. The melt's height is fixed by an assumed volume for each oxide, which the added thickness mostly repeats.", "note": "This is one small glass. Its step scatters from glass to glass by 0.6 to 1.2 V, depending on the layer, so only the mean of many is a prediction. A state's shares are as the DFT code divides it among the atoms, and another division would give other shares.", "zero_of_the_shifts": "The blank only adds HfO₂ to HfO₂, which should shift nothing, yet its vacuum step lies 0.26 ± 0.05 V from that of the stack with no layer, for an unknown cause. So the zero of these shifts is unsure by about that much, and those from the blank were mostly more negative than the measured ones.", "threshold_shift_of_all_cells_V": {"mean": -0.343, "standard_error": 0.073, "cells": 127, "mean_from_the_stack_with_no_layer": -0.077}, "r2SCAN": {"vacuum_step_hafnia_less_silica_eV": -0.179, "slab_gap_eV": 1.876, "highest_filled_state_shares": {"O": 0.95, "Si": 0.0, "Hf": 0.04, "V": 0.0, "La": 0.0}, "lowest_empty_state_shares": {"O": 0.25, "Si": 0.0, "Hf": 0.03, "V": 0.71, "La": 0.0}, "threshold_shift_V": -1.744, "largest_force_left_eV_per_angstrom": 0.097, "dopants": {"La": {"effective_coordination_number": 4.74, "oxygen_bond_angstrom": 2.406, "share_of_its_oxygens_on_Si": 0.08, "share_of_its_oxygens_on_Hf": 0.67}, "V": {"effective_coordination_number": 3.88, "oxygen_bond_angstrom": 1.722, "share_of_its_oxygens_on_Si": 0.04, "share_of_its_oxygens_on_Hf": 0.78}}, "Si_O_Si_bridges": 47, "oxygens_on_one_Si": 2, "O_O_bonds": 0}, "structure_from_the_learned_potentials": {"cell_angstrom": [10.5, 10.5, 30.0], "elements": "O O O O O Si O Si O O O O Si O Si O Si O Si O O O O Si O Si Si Si O Si O O O Si O Si Si O Si Si O O Si O O Si O Si O O O O O O O Si Si O O O O Si O O O O O O Si O O Si O O O O Hf O Hf Hf Hf Hf O O O O O O O Hf O O O O O O Hf O Hf Hf O O O O O O Hf O O O O Hf O Hf O O O Hf O Hf O O O O Hf O O O O O Hf Hf Hf O O Hf Hf O O Hf O Hf Hf Hf O V O V O O O O O O O O O O O La V O O V V V O La O O", "tags": "11101000101010011001111111101001000111111101001000110011101000000100001011211122222121222121112122121111212211212121222222112212221211111211211211111111111111111111111111", "positions_angstrom": [[4.014, 1.882, 10.203], [2.464, 7.721, 9.96], [5.566, 6.017, 11.406], [7.817, 4.798, 8.052], [10.336, 4.122, 12.277], [1.522, 1.25, 6.301], [5.402, 3.393, 7.795], [4.64, 0.647, 6.432], [5.813, 10.135, 12.998], [2.52, 8.545, 5.481], [4.0, 4.709, 9.815], [1.077, 5.396, 6.782], [4.466, 0.479, 9.507], [9.558, 6.74, 8.013], [8.636, 4.002, 6.896], [9.502, 0.936, 9.369], [2.783, 7.717, 11.547], [3.071, 0.876, 6.187], [10.462, 2.067, 8.655], [4.004, 8.697, 11.923], [1.584, 8.325, 12.455], [7.528, 6.725, 9.75], [3.635, 0.891, 12.567], [9.511, 5.408, 11.664], [10.156, 1.449, 11.845], [10.473, 8.369, 12.255], [4.191, 9.917, 13.035], [1.106, 8.886, 6.199], [7.994, 5.71, 12.145], [4.436, 5.568, 5.8], [0.708, 10.421, 5.738], [0.561, 2.936, 9.881], [4.964, 9.688, 5.799], [10.241, 6.297, 6.594], [1.336, 2.779, 5.696], [6.578, 9.808, 11.603], [4.271, 5.095, 11.358], [7.896, 0.218, 11.409], [3.517, 2.241, 11.706], [9.41, 0.342, 10.892], [3.028, 6.094, 11.872], [9.517, 5.081, 10.085], [2.011, 4.146, 6.328], [10.122, 9.378, 11.017], [1.316, 8.785, 7.825], [4.153, 4.334, 8.28], [1.993, 2.785, 11.976], [5.995, 3.208, 6.271], [0.04, 7.7, 5.816], [4.352, 5.691, 7.421], [10.292, 6.777, 11.945], [9.623, 8.868, 13.515], [7.597, 3.036, 6.165], [9.241, 5.176, 5.926], [3.066, 10.162, 9.44], [0.461, 2.796, 11.479], [7.001, 6.698, 11.283], [9.753, 3.099, 7.637], [7.001, 8.246, 11.697], [5.626, 4.54, 5.406], [3.855, 8.33, 7.72], [4.02, 8.399, 6.09], [4.667, 7.1, 5.354], [5.421, 1.825, 5.667], [1.115, 1.322, 7.846], [5.616, 10.216, 10.35], [2.792, 3.655, 7.681], [5.012, 0.698, 8.017], [2.661, 8.774, 8.742], [3.067, 4.83, 5.286], [4.294, 3.63, 12.095], [8.626, 5.834, 8.982], [2.663, 0.456, 20.896], [6.712, 0.164, 16.795], [2.271, 2.106, 24.713], [8.784, 6.096, 17.905], [4.363, 9.914, 20.488], [4.394, 2.882, 19.899], [7.521, 8.503, 24.286], [2.269, 5.917, 23.19], [0.52, 8.504, 24.288], [0.521, 3.253, 24.288], [7.521, 7.03, 22.898], [10.389, 3.323, 18.597], [0.52, 9.755, 22.703], [6.133, 9.238, 18.945], [0.521, 1.782, 22.898], [5.772, 7.358, 24.712], [0.521, 4.505, 22.705], [5.828, 7.253, 19.895], [9.268, 9.797, 24.659], [2.102, 7.726, 17.894], [3.569, 5.673, 18.854], [5.49, 5.669, 21.032], [9.27, 2.106, 24.712], [7.11, 4.148, 19.426], [4.021, 8.503, 24.289], [7.52, 1.78, 22.898], [7.0, 4.774, 17.587], [5.77, 5.917, 23.19], [2.414, 2.568, 17.498], [3.732, 8.027, 19.906], [2.002, 3.344, 20.569], [5.337, 4.854, 16.431], [2.27, 7.356, 24.714], [7.811, 7.703, 20.234], [5.769, 0.668, 23.187], [9.27, 7.356, 24.713], [5.788, 8.683, 21.295], [9.336, 0.082, 21.101], [4.018, 4.503, 22.707], [0.179, 4.221, 20.522], [7.52, 9.754, 22.702], [10.237, 4.827, 17.293], [4.018, 9.753, 22.704], [5.92, 0.73, 21.089], [2.268, 9.798, 24.662], [2.27, 0.668, 23.188], [0.521, 7.031, 22.899], [9.27, 0.668, 23.187], [5.77, 2.107, 24.712], [5.77, 4.549, 24.664], [4.42, 1.439, 15.913], [9.219, 2.965, 21.007], [7.52, 3.252, 24.288], [4.02, 1.781, 22.899], [5.921, 7.328, 15.25], [4.02, 7.03, 22.902], [7.518, 4.504, 22.705], [2.267, 4.548, 24.665], [7.348, 2.692, 20.701], [9.271, 5.917, 23.189], [7.447, 9.79, 20.494], [9.522, 5.849, 20.992], [0.553, 8.36, 15.789], [2.693, 1.861, 19.418], [3.796, 4.56, 20.642], [9.27, 4.546, 24.661], [2.23, 5.924, 21.019], [2.676, 8.665, 16.021], [5.771, 9.798, 24.661], [9.572, 7.138, 19.484], [6.32, 8.544, 16.923], [4.02, 3.252, 24.289], [0.708, 8.343, 20.135], [2.659, 1.657, 16.079], [3.456, 9.446, 14.346], [0.01, 9.932, 19.964], [9.658, 0.239, 15.731], [3.128, 6.668, 15.522], [7.71, 1.195, 19.444], [9.239, 9.359, 18.926], [6.286, 6.76, 17.985], [0.635, 5.029, 15.607], [8.541, 3.791, 16.703], [4.412, 8.956, 16.87], [1.984, 0.14, 16.348], [8.266, 8.468, 16.098], [4.275, 0.63, 18.663], [2.09, 4.786, 14.07], [5.425, 1.152, 17.317], [2.081, 2.517, 14.779], [0.752, 0.662, 19.076], [4.791, 6.064, 15.327], [2.457, 6.879, 19.285], [9.625, 9.119, 15.318], [6.183, 2.591, 17.542], [8.989, 1.56, 17.583], [4.567, 5.257, 13.918], [0.674, 5.797, 18.948]]}, "structure_after_r2SCAN": {"cell_angstrom": [10.5, 10.5, 30.0], "elements": "O O O O O Si O Si O O O O Si O Si O Si O Si O O O O Si O Si Si Si O Si O O O Si O Si Si O Si Si O O Si O O Si O Si O O O O O O O Si Si O O O O Si O O O O O O Si O O Si O O O O Hf O Hf Hf Hf Hf O O O O O O O Hf O O O O O O Hf O Hf Hf O O O O O O Hf O O O O Hf O Hf O O O Hf O Hf O O O O Hf O O O O O Hf Hf Hf O O Hf Hf O O Hf O Hf Hf Hf O V O V O O O O O O O O O O O La V O O V V V O La O O", "tags": "11101000101010011001111111101001000111111101001000110011101000000100001011211122222121222121112122121111212211212121222222112212221211111211211211111111111111111111111111", "positions_angstrom": [[4.112, 1.849, 10.311], [2.522, 7.735, 9.987], [5.614, 5.969, 11.32], [7.817, 4.798, 8.052], [10.409, 4.201, 12.244], [1.522, 1.25, 6.301], [5.402, 3.393, 7.795], [4.64, 0.647, 6.432], [5.921, 10.193, 12.955], [2.52, 8.545, 5.481], [3.975, 4.658, 9.825], [1.077, 5.396, 6.782], [4.499, 0.467, 9.527], [9.558, 6.74, 8.013], [8.636, 4.002, 6.896], [9.548, 0.92, 9.385], [2.877, 7.742, 11.573], [3.071, 0.876, 6.187], [10.462, 2.067, 8.655], [4.072, 8.752, 11.947], [1.697, 8.28, 12.523], [7.535, 6.736, 9.736], [3.701, 0.915, 12.695], [9.57, 5.48, 11.675], [10.134, 1.551, 11.861], [10.592, 8.439, 12.382], [4.318, 9.943, 13.09], [1.106, 8.886, 6.199], [8.026, 5.697, 12.133], [4.436, 5.568, 5.8], [0.708, 10.421, 5.738], [0.571, 2.955, 9.869], [4.964, 9.688, 5.799], [10.241, 6.297, 6.594], [1.336, 2.779, 5.696], [6.634, 9.792, 11.564], [4.303, 5.086, 11.341], [7.957, 0.18, 11.368], [3.561, 2.241, 11.799], [9.481, 0.38, 10.932], [3.148, 6.128, 11.932], [9.562, 5.155, 10.089], [2.011, 4.146, 6.328], [10.258, 9.465, 11.151], [1.316, 8.785, 7.825], [4.153, 4.334, 8.28], [2.022, 2.721, 11.97], [5.995, 3.208, 6.271], [0.04, 7.7, 5.816], [4.352, 5.691, 7.421], [10.234, 6.9, 11.996], [9.95, 8.987, 13.742], [7.597, 3.036, 6.165], [9.241, 5.176, 5.926], [3.08, 10.173, 9.427], [0.501, 2.861, 11.481], [7.037, 6.682, 11.279], [9.753, 3.099, 7.637], [7.017, 8.224, 11.71], [5.626, 4.54, 5.406], [3.855, 8.33, 7.72], [4.02, 8.399, 6.09], [4.667, 7.1, 5.354], [5.421, 1.825, 5.667], [1.115, 1.322, 7.846], [5.669, 10.163, 10.298], [2.792, 3.655, 7.681], [5.012, 0.698, 8.017], [2.661, 8.774, 8.742], [3.067, 4.83, 5.286], [4.295, 3.686, 12.19], [8.626, 5.834, 8.982], [3.312, 0.887, 21.23], [7.42, 0.485, 17.101], [2.931, 2.518, 25.043], [9.437, 6.406, 18.25], [4.996, 10.308, 20.836], [5.033, 3.281, 20.193], [8.181, 8.915, 24.616], [2.929, 6.329, 23.521], [1.18, 8.916, 24.619], [1.181, 3.665, 24.618], [8.181, 7.442, 23.228], [11.075, 3.634, 18.968], [1.18, 10.167, 23.034], [6.789, 9.617, 19.222], [1.181, 2.194, 23.229], [6.432, 7.77, 25.042], [1.181, 4.917, 23.036], [6.484, 7.643, 20.2], [9.928, 10.209, 24.99], [2.711, 8.087, 18.214], [4.235, 6.056, 19.169], [6.143, 6.079, 21.353], [9.929, 2.518, 25.042], [7.735, 4.502, 19.751], [4.681, 8.915, 24.62], [8.179, 2.192, 23.228], [7.69, 5.121, 17.915], [6.43, 6.329, 23.52], [3.05, 2.864, 17.755], [4.384, 8.433, 20.199], [2.666, 3.757, 20.9], [6.145, 5.148, 16.594], [2.93, 7.768, 25.045], [8.468, 8.096, 20.529], [6.429, 1.08, 23.518], [9.93, 7.768, 25.044], [6.446, 9.083, 21.596], [10.006, 0.437, 21.406], [4.678, 4.915, 23.037], [0.815, 4.57, 20.884], [8.18, 10.166, 23.033], [10.906, 5.121, 17.668], [4.678, 10.165, 23.035], [6.583, 1.135, 21.401], [2.928, 10.21, 24.993], [2.93, 1.08, 23.519], [1.181, 7.443, 23.23], [9.93, 1.08, 23.517], [6.43, 2.519, 25.043], [6.43, 4.961, 24.995], [5.099, 1.705, 16.239], [9.854, 3.335, 21.373], [8.18, 3.664, 24.619], [4.68, 2.193, 23.23], [6.555, 7.665, 15.477], [4.68, 7.442, 23.232], [8.178, 4.916, 23.036], [2.927, 4.96, 24.996], [7.992, 3.039, 21.019], [9.93, 6.329, 23.52], [8.1, 10.169, 20.805], [10.17, 6.222, 21.318], [1.162, 8.62, 15.957], [3.325, 2.263, 19.733], [4.463, 4.945, 20.98], [9.93, 4.958, 24.992], [2.922, 6.358, 21.333], [3.275, 8.913, 16.34], [6.431, 10.21, 24.992], [10.225, 7.486, 19.811], [6.95, 8.88, 17.201], [4.68, 3.664, 24.62], [1.342, 8.707, 20.451], [3.35, 1.941, 16.354], [3.758, 9.422, 14.461], [0.655, 10.296, 20.248], [10.264, 0.471, 15.9], [3.852, 6.879, 15.921], [8.397, 1.566, 19.742], [9.903, 9.748, 19.187], [6.913, 7.109, 18.281], [1.317, 5.272, 15.978], [9.217, 4.08, 17.082], [5.065, 9.364, 17.036], [2.663, 0.414, 16.57], [8.908, 8.724, 16.428], [4.89, 0.984, 19.005], [2.776, 5.077, 14.442], [6.088, 1.421, 17.669], [2.838, 2.803, 15.006], [1.427, 1.014, 19.364], [5.498, 6.346, 15.536], [3.12, 7.244, 19.621], [10.201, 9.35, 15.522], [6.791, 2.877, 17.892], [9.658, 1.816, 17.844], [5.137, 5.574, 14.096], [1.336, 6.148, 19.289]]}, "run_times": ["melt and quench of 2 cells with the learned potential PET-MAD, 64 runs (170 atoms): 3,049 to 9,246 s each on 4 vCPUs (AMD EPYC).", "r²SCAN relaxation, 128 runs (170 atoms): 120 to 1,245 s each on 16 vCPUs (AMD EPYC, Intel Xeon).", "HSE06 single point, 4 runs (170 atoms): 857 to 1,393 s each on 16 vCPUs (AMD EPYC, Intel Xeon)."]}